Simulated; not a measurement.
{"formula": "Zr2Co2Ir2ZnIn", "space_group": "P-4m2", "property": "relaxed structure and formation energy", "method": {"name": "r²SCAN", "program": "dft", "known_error": "On magnetic metals in our tests, it missed measured formation enthalpies by 0.08 eV per atom and volumes by 2% on average. Its competing phases and elements may have used any of our builds. Put on one zero, their energies agreed within 0.13 meV per atom in nine of ten, but about one magnetic run in fifty ended in another state."}, "notes": ["A learned potential took the relaxation's first steps, and DFT finished it. No distortion of lower symmetry was looked for, except any that an order of spins or orbitals brings, so the crystal may be unstable against one.", "The values with spin–orbit coupling rest on a further run, with no atom moved and the spins started along c. All the others leave it out.", "The hull is built from a list of measured and predicted phases of these elements, in the same method. Most of those were relaxed by a learned potential and then loosely by DFT, which in a few left the potential's cell as it was.", "In our tests the cohesive energies of 22 transition metals missed by 0.4 eV per atom on average, and a compound carries its elements' errors in proportion.", "The states at the Fermi level are averaged over about 0.1 eV.", "A label such as Zr1 counts that element's sites, in the structure's order.", "Our list of phases has no other structure of this formula, so none was compared.", "r²SCAN puts the magnetic metals Cr, Fe and Co too low in energy beside many of their compounds, so one that has been made can seem unstable, most of all where that element is among its competing phases. In our tests, the formation energies of CoSb, Co₂P, Zr₂Co, HfCo₂, FeGe, FeSi and Cr₃Si lay about 0.1 to 0.2 eV per atom above measured ones, but those of Pt's alloys with Cr or Fe (CrPt₃, FePt, FePt₃ and Fe₃Pt) lay about as far below.", "r²SCAN can give a metal moments that are too large, or that the real one lacks, and can choose the wrong order."], "structure": {"cell": {"a": 4.477, "c": 6.299}, "sites": [["Zr", "1a", 0, 0, 0], ["Zr", "1c", 0.5, 0.5, 0.5], ["Co", "2g", 0, 0.5, 0.2403], ["Ir", "2g", 0, 0.5, 0.7573], ["Zn", "1b", 0.5, 0.5, 0], ["In", "1d", 0, 0, 0.5]], "relaxed_in": "r²SCAN", "before_relaxation": {"source": "a calculated one from the Open Quantum Materials Database", "space_group": "P-4m2", "cell": {"a": 4.482, "c": 6.342}, "sites": [["Zr", "1a", 0, 0, 0], ["Zr", "1c", 0.5, 0.5, 0.5], ["Co", "2g", 0, 0.5, 0.2428], ["Ir", "2g", 0, 0.5, 0.7581], ["Zn", "1b", 0.5, 0.5, 0], ["In", "1d", 0, 0, 0.5]]}}, "values": {"formation_energy_eV_per_atom": -0.514, "energy_above_hull_meV_per_atom": 65, "cohesive_energy_eV_per_atom": 5.38, "band_gap_eV": 0.0, "states_at_fermi_level_per_eV_per_atom": 0.28, "unenhanced_sommerfeld_coefficient_mJ_per_K2_per_mol_of_atoms": 0.66, "density_g_per_cm3": 11.38, "volume_Å3_per_atom": 15.78, "magnetic_order": "antiferromagnetic", "kind_of_order_is_decided_in_this_method": true, "net_moment_μB_per_formula_unit": 0.0, "formation_energy_with_spin_orbit_eV_per_atom": -0.506, "band_gap_with_spin_orbit_eV": 0.0, "states_at_fermi_level_with_spin_orbit_per_eV_per_atom": 0.29, "dimensions_of_bonding": 3, "is_polar": false, "nearest_neighbours_Å": {"Co–Zn": 2.7, "Zr–Co": 2.7, "Zr–Ir": 2.71, "Ir–In": 2.76}, "neighbours": {"Zr1": "4 Co at 2.70 Å, 4 Ir at 2.71 Å, 2 In at 3.15 Å and 4 Zn at 3.17 Å", "Zr2": "4 Ir at 2.76 Å, 4 Co at 2.77 Å, 2 Zn at 3.15 Å and 4 In at 3.17 Å", "Co": "4 Zr (2 at 2.70 and 2 at 2.77 Å), 2 Zn at 2.70 Å, 2 In at 2.77 Å and 6 Ir (1 at 3.04, 4 at 3.17 and 1 at 3.26 Å)", "Ir": "4 Zr (2 at 2.71 and 2 at 2.76 Å), 2 Zn at 2.71 Å, 2 In at 2.76 Å and 6 Co (1 at 3.04, 4 at 3.17 and 1 at 3.26 Å)", "Zn": "4 Co at 2.70 Å, 4 Ir at 2.71 Å and 6 Zr (2 at 3.15 and 4 at 3.17 Å)", "In": "4 Ir at 2.76 Å, 4 Co at 2.77 Å and 6 Zr (2 at 3.15 and 4 at 3.17 Å)"}, "lowest_mixture_of_other_formulas": [{"formula": "ZrIrZn", "space_group": "Cmcm", "share_of_atoms": 0.375, "formation_energy_eV_per_atom": -0.81, "structure_is_from": "Alexandria"}, {"formula": "Zr3Ir2In3", "space_group": "P-62m", "share_of_atoms": 0.25, "formation_energy_eV_per_atom": -0.732, "structure_is_from": "OQMD"}, {"formula": "Co", "share_of_atoms": 0.25}, {"formula": "Ir2ZrIn", "space_group": "I4/mmm", "share_of_atoms": 0.125, "formation_energy_eV_per_atom": -0.729, "structure_is_from": "OQMD"}], "energy_above_that_mixture_meV_per_atom": 65}, "notes_on_the_results": {"notes": ["The formation energy is relative to ω-Zr (lower in r²SCAN than its usual form), ferromagnetic fcc Co (lower in r²SCAN than its usual form), fcc Ir, hcp Zn and tetragonal In.", "Its electrons could fill whole bands, but these overlap the next by at least 1.55 eV."]}, "run_times": {"relaxation_and_ground_state": ["The learned potential PET-OMat, first guess at the structure, which DFT may not use (8 atoms): 11 s on 4 vCPUs (AMD EPYC).", "r²SCAN single point, 7 runs: from 8 s (8 atoms, 256 k-points, light settings) to 35 s (16 atoms, 128 k-points, spin-polarised, light settings) on 4 vCPUs, summing to 2.7 min.", "r²SCAN single point, 7 runs (spin-polarised): from 13 s (16 atoms, 128 k-points, light settings) to 69 s (32 atoms, 180 k-points) on 16 vCPUs, summing to 3.7 min.", "r²SCAN relaxation, 5 runs (spin-polarised): from 15 s (8 atoms, 294 k-points, 5 steps) to 87 s (32 atoms, 72 k-points, 7 steps) on 16 vCPUs (AMD EPYC), summing to 2.9 min.", "r²SCAN single point with band energies (8 atoms, 800 k-points, bands at 318 k-points, spin-polarised): 34 s on 16 vCPUs (AMD EPYC).", "r²SCAN single point with density of states (8 atoms, 245 k-points, 1,960-point k-mesh for the density of states, spin-polarised): 15 s on 16 vCPUs (AMD EPYC).", "r²SCAN+SOC single point with density of states (8 atoms, 245 k-points, 1,960-point k-mesh for the density of states): 34 s on 16 vCPUs (AMD EPYC).", "Together these used 2.3 vCPU-hours."]}}